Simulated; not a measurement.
{"formula": "MgHf2TiN4", "space_group": "Imma", "property": "relaxed structure and formation energy", "method": {"name": "r²SCAN", "program": "dft", "known_error": "On compounds other than oxides and halides in our tests, it missed measured formation enthalpies by 0.06 eV per atom and volumes by 1.6% on average. Its competing phases and elements may have used any of our builds. Put on one zero, their energies agreed within 0.13 meV per atom in nine of ten, but about one magnetic run in fifty ended in another state."}, "notes": ["A learned potential took the relaxation's first steps, and DFT finished it. No distortion of lower symmetry was looked for, except any that an order of spins or orbitals brings, so the crystal may be unstable against one.", "The values with spin–orbit coupling rest on a further run, with no atom moved. All the others leave it out.", "The hull is built from a list of measured and predicted phases of these elements, in the same method. Most of those were relaxed by a learned potential and then loosely by DFT, which in a few left the potential's cell as it was.", "In our tests the cohesive energies of 22 transition metals missed by 0.4 eV per atom on average, and a compound carries its elements' errors in proportion.", "The states at the Fermi level are averaged over about 0.1 eV.", "A label such as Hf1 counts that element's sites, in the structure's order.", "The formation energy is relative to hcp Mg, hcp Hf, ω-Ti (lower in r²SCAN than its usual form) and N₂ molecules.", "Our list of phases has no other structure of this formula, so none was compared."], "values": {"formation_energy_eV_per_atom": -1.767, "energy_above_hull_meV_per_atom": 51, "cohesive_energy_eV_per_atom": 6.55, "band_gap_eV": 0.0, "states_at_fermi_level_per_eV_per_atom": 0.27, "unenhanced_sommerfeld_coefficient_mJ_per_K2_per_mol_of_atoms": 0.63, "density_g_per_cm3": 9.34, "volume_Å3_per_atom": 10.79, "magnetic_order": "none", "formation_energy_with_spin_orbit_eV_per_atom": -1.766, "band_gap_with_spin_orbit_eV": 0.0, "states_at_fermi_level_with_spin_orbit_per_eV_per_atom": 0.27, "dimensions_of_bonding": 3, "is_polar": false, "nearest_neighbours_Å": {"Ti–N": 2.19, "Hf–N": 2.2, "Mg–N": 2.2}, "neighbours": {"Mg": "6 N (2 at 2.20 and 4 at 2.22 Å) [MgN₆ octahedron]", "Hf1": "6 N (4 at 2.20 and 2 at 2.22 Å), 4 Ti at 3.12 Å, 6 Hf (4 at 3.12 and 2 at 3.13 Å) and 2 Mg at 3.12 Å [HfN₆ octahedron]", "Hf2": "6 N at 2.23 Å, 4 Mg at 3.12 Å, 6 Hf at 3.12 Å and 2 Ti at 3.13 Å [HfN₆ octahedron]", "Ti": "6 N at 2.19 Å, 4 Mg at 3.12 Å, 6 Hf (4 at 3.12 and 2 at 3.13 Å) and 2 Ti at 3.12 Å [TiN₆ octahedron]", "N1": "2 Ti at 2.19 Å, 1 Mg at 2.20 Å and 3 Hf (1 at 2.22 and 2 at 2.23 Å)", "N2": "1 Ti at 2.19 Å, 3 Hf (2 at 2.20 and 1 at 2.23 Å) and 2 Mg at 2.22 Å"}, "shortest_distances_of_other_pairs_Å": {"Mg–Mg": 3.13}, "lowest_mixture_of_other_formulas": [{"formula": "MgHf3N4", "space_group": "Pm-3m", "share_of_atoms": 0.5, "formation_energy_eV_per_atom": -1.826, "structure_is_from": "Alexandria"}, {"formula": "TiN", "space_group": "Fm-3m", "share_of_atoms": 0.25, "formation_energy_eV_per_atom": -1.943, "structure_is_from": "the Materials Project"}, {"formula": "MgHfN2", "space_group": "I4_1/amd", "share_of_atoms": 0.25, "formation_energy_eV_per_atom": -1.68, "structure_is_by_analogy": true}], "energy_above_that_mixture_meV_per_atom": 51}, "structure": {"cell": {"a": 6.249, "b": 6.255, "c": 8.831}, "sites": [["Mg", "4a", 0, 0, 0], ["Hf", "4b", 0, 0, 0.5], ["Hf", "4c", 0.25, 0.25, 0.25], ["Ti", "4d", 0.25, 0.25, 0.75], ["N", "8h", 0, 0.0041, 0.751], ["N", "8i", 0.2479, 0.25, 0.5023]], "relaxed_in": "r²SCAN", "before_relaxation": {"source": "a calculated one from the Alexandria database", "space_group": "Imma", "cell": {"a": 6.276, "b": 6.277, "c": 8.873}, "sites": [["Mg", "4a", 0, 0, 0], ["Hf", "4b", 0, 0, 0.5], ["Hf", "4c", 0.25, 0.25, 0.25], ["Ti", "4d", 0.25, 0.25, 0.75], ["N", "8h", 0, 0.0037, 0.7509], ["N", "8i", 0.2475, 0.25, 0.5018]]}}, "notes_on_the_results": {"notes": ["Through its 6 N, Mg shares edges with 2 Mg, 6 Hf and 4 Ti, and corners with 6 Hf. Through its 6 N, Hf1 shares edges with 2 Mg, 6 Hf and 4 Ti, and corners with 6 Mg. Through its 6 N, Hf2 shares edges with 4 Mg, 6 Hf and 2 Ti, and corners with 6 Ti. Through its 6 N, Ti shares edges with 4 Mg, 6 Hf and 2 Ti, and corners with 6 Hf.", "Weak moments appear on a coarse mesh of k-points, but not on the finest."]}, "run_times": {"relaxation_and_ground_state": ["The learned potential PET-MAD, first guess at the structure, which DFT may not use (16 atoms): 12 s on 4 vCPUs (Intel Xeon).", "r²SCAN single point, 2 runs (16 atoms): 12 s (192 k-points, light settings) and 14 s (4×4×4 k-mesh, spin-polarised) on 4 vCPUs (AMD EPYC).", "r²SCAN single point, 12 runs (spin-polarised): from 8 s (16 atoms, 192 k-points, light settings) to 30 s (32 atoms, 96 k-points, light settings) on 16 vCPUs, summing to 3.5 min.", "r²SCAN relaxation, 2 runs (16 atoms): 21 s (8×8×8 k-mesh, 4 steps) and 27 s (6×6×6 k-mesh, spin-polarised, 5 steps) on 16 vCPUs (Intel Xeon).", "r²SCAN single point with band energies (16 atoms, 300 k-points, bands at 225 k-points): 16 s on 16 vCPUs (AMD EPYC).", "r²SCAN single point with density of states (16 atoms, 5×5×5 k-mesh, 10×10×10 k-mesh for the density of states): 15 s on 16 vCPUs (AMD EPYC).", "r²SCAN+SOC single point with density of states (16 atoms, 5×5×5 k-mesh, 10×10×10 k-mesh for the density of states): 47 s on 16 vCPUs (AMD EPYC).", "Together these used 92 vCPU-minutes."]}}